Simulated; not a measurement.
{"formula": "ZrRhIrGa", "space_group": "I-4m2", "property": "Bader charges", "method": {"name": "r²SCAN, with Bader's analysis of the density", "program": "our DFT code", "known_error": "In our tests on over 100 crystals, our DFT code's and VASP's mean charges of an element differed by 0.01 e in the median, and by about 0.3 e at most, in perchlorates, where our DFT code's match a calculation with all the electrons."}, "notes": ["A Bader charge is not an oxidation state: in a salt it's usually smaller, and in an alloy it also counts how the atoms share the space.", "Our own script averages the atoms' charges, and gives any maximum of the density on a bond between two like atoms of a non-metal or metalloid to those atoms.", "Electrons between the atoms, as in an electride, count as an atom's unless the density has a maximum there.", "The values leave out spin–orbit coupling."], "structure": {"cell": {"a": 4.218, "c": 7.045}, "sites": [["Zr", "2a", 0, 0, 0], ["Rh", "2c", 0, 0.5, 0.25], ["Ir", "2d", 0, 0.5, 0.75], ["Ga", "2b", 0, 0, 0.5]], "relaxed_in": "r²SCAN", "starting_structure": "a calculated one from the Open Quantum Materials Database"}, "values": {"mean_charges_e": {"Zr": 1.75, "Rh": -0.79, "Ir": -1.35, "Ga": 0.39}, "mean_basin_volumes_Å3": {"Zr": 11.8, "Rh": 17.5, "Ir": 20.7, "Ga": 12.6}}, "ground_state": {"method": "r²SCAN", "program": "our DFT code", "energy_above_hull_meV_per_atom": 0, "magnetic_order": "none"}, "run_times": {"this_property": ["Our DFT code, r²SCAN single point with Bader charges (4 atoms, 3,456 k-points): 31 s on 4 vCPUs (AMD EPYC)."]}}